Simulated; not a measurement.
{"formula": "RbOs2O6", "space_group": "Fd-3m", "property": "relaxed structure and ground state", "method": {"name": "rev-vdW-DF2", "program": "VASP 6.6.1", "in_general": "The crystal is relaxed with density functional theory in VASP, a plane-wave PAW code, using rev-vdW-DF2, a nonlocal van der Waals functional, with spin. DFT starts from a learned potential's guess (PET-MAD or PET-OMat) where that lies near the starting structure, and from the starting structure too where the guess goes far. A few collinear magnetic orders are tried wherever a moment survives, and the relaxation keeps the starting symmetry unless such an order lowers it. All this is at 0 K, for perfectly ordered crystals, without zero-point energy, spin–orbit coupling or a Hubbard U. VASP gives the energies, forces and stresses, and our own optimiser moves the atoms and the cell, with the stress corrected for the finite cutoff."}, "structure": {"origin_choice": 2, "cell": {"a": 10.159}, "sites": [["Rb", "8a", 0.125, 0.125, 0.125], ["Os", "16d", 0.5, 0.5, 0.5], ["O", "48f", 0.4345, 0.125, 0.125]], "relaxed_in": "rev-vdW-DF2", "starting_structure": "a measured one from the Crystallography Open Database", "before_relaxation": {"space_group": "Fd-3m", "origin_choice": 2, "cell": {"a": 10.114}, "sites": [["Rb", "8a", 0.125, 0.125, 0.125], ["Os", "16d", 0.5, 0.5, 0.5], ["O", "48f", 0.4332, 0.125, 0.125]]}}, "values": {"volume_Å3_per_atom": 14.56, "density_g_per_cm3": 7.12, "formation_energy_eV_per_atom": -1.338, "band_gap_eV": 0.0, "magnetic_order": "none"}, "measured": ["Measured at 300 K: a = 10.114 Å (Galati et al., Journal of Materials Chemistry, 2006; COD 7202515). The relaxed volume is 1.3% larger. In the measured cell, the relaxed fractional coordinates put every atom within 0.02 Å of its measured place."], "notes_on_the_results": {"notes": ["Relaxed RbOs₂O₆: space group Fd-3m, 18 atoms in the primitive cell, 14.56 Å³ per atom, 7.12 g/cm³", "Neighbours: Rb has 18 O (6 at 3.14 and 12 at 3.64 Å). Os has 6 O at 1.92 Å [OsO₆ octahedron]. O has 2 Os at 1.92 Å (139° apart) and 3 Rb (1 at 3.14 and 2 at 3.64 Å). The shortest Os–Os distance is 3.59 Å.", "Formation energy: −1.338 eV per atom, from bcc Rb (space group Im-3m), hcp Os (space group P6_3/mmc) and O₂ molecules.", "Magnetism: no moments. No lower state came from starting with parallel or opposed spins.", "Band gap (rev-vdW-DF2): none, so it is a metal. The density of states at the Fermi level, averaged over about 0.1 eV, is 0.32 per eV per atom."]}, "run_times": {"this_calculation": ["VASP, rev-vdW-DF2 single point, 7 runs: from 36 s (18 atoms, 3×3×3 k-mesh, spin-polarised, light settings) to 5.5 min (36 atoms, 32 k-points, spin-polarised, light settings) on 32 vCPUs, summing to 16 min.", "The learned potential PET-OMat, finite-difference Hessian to precondition DFT's relaxation (18 atoms): 10 s on 4 vCPUs (AMD EPYC).", "VASP, rev-vdW-DF2 relaxation (18 atoms, 5×5×5 k-mesh, 3 steps): 2.6 min on 32 vCPUs (AMD EPYC).", "VASP, rev-vdW-DF2 single point with band energies (18 atoms, 6×6×6 k-mesh, bands at 32 k-points): 2.1 min on 32 vCPUs (AMD EPYC).", "Together these used 11 vCPU-hours."]}}